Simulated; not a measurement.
{"formula": "Mg2Ga7Al2", "space_group": "P-1", "property": "Bader charges", "method": {"name": "r²SCAN, with Bader's analysis of the density", "program": "our DFT code", "known_error": "In our tests on over 100 crystals, our DFT code's and VASP's mean charges of an element differed by 0.01 e in the median, and by about 0.3 e at most, in perchlorates, where our DFT code's match a calculation with all the electrons."}, "notes": ["Sites are numbered by element in the order of the structure's list, and are given only where an element's atoms differ by 0.05 e or more.", "A Bader charge is not an oxidation state: in a salt it's usually smaller, and in an alloy it also counts how the atoms share the space.", "Our own script averages the atoms' charges, and gives any maximum of the density on a bond between two like atoms of a non-metal or metalloid to those atoms.", "Electrons between the atoms, as in an electride, count as an atom's unless the density has a maximum there."], "caution": "The crystal's structure or ground state is in some doubt; see the notes after the results.", "structure": {"cell": {"a": 5.105, "b": 6.978, "c": 6.59, "alpha": 95.5, "beta": 67.08, "gamma": 80.1}, "sites": [["Mg", "2i", 0.3407, 0.1682, 0.1966], ["Ga", "1a", 0, 0, 0], ["Ga", "2i", 0.2207, 0.9402, 0.5602], ["Ga", "2i", 0.2285, 0.5992, 0.9784], ["Ga", "2i", 0.2624, 0.5697, 0.3761], ["Al", "2i", 0.253, 0.3161, 0.657]], "relaxed_in": "r²SCAN", "starting_structure": "a calculated one from the Alexandria database"}, "values": {"mean_charges_e": {"Mg": 1.46, "Ga": -0.68, "Al": 0.93}, "charges_of_unlike_sites_e": {"Ga1": -1.07, "Ga2": -0.6, "Ga3": -0.58, "Ga4": -0.68}, "mean_basin_volumes_Å3": {"Mg": 8.2, "Ga": 23.7, "Al": 13.4}}, "ground_state": {"method": "r²SCAN", "program": "our DFT code", "energy_above_hull_meV_per_atom": 121, "magnetic_order": "none"}, "notes_on_the_results": {"notes": ["The remaining notes are on the crystal's structure and ground state.", "The crystal's relaxation moved far from the starting structure.", "Started from a learned potential's guess instead, DFT relaxes the crystal into another form, with space group P-1 and 18.54 Å³ per atom, which is 15 meV per atom lower, and which the energy above the hull doesn't count."]}, "run_times": {"this_property": ["Our DFT code, r²SCAN single point with Bader charges (11 atoms, 480 k-points): 25 s on 16 vCPUs (AMD EPYC)."]}}